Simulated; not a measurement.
{"conductor": "CuAl2 (θ phase)", "boundary": "(211) twin boundary", "disorientation_deg": 68, "guest": "Sn in place of Cu", "series": ["The resistance that guests add to the (211) twin boundary of CuAl2 (θ phase)", "The resistance that Sn adds to conductors' grain boundaries"], "method": "Landauer transmission at zero bias between two semi-infinite perfect crystals, from plane-wave PAW DFT in our DFT code, in r²SCAN, PBEsol and LAK (the meta-GGA of Lebeda, Aschebrock and Kümmel), all on one structure. The junction's potential comes from a slab of 120 atoms, with about 15 Å or more of each crystal, k-points that span 38 Å or more, a Gaussian smearing of 0.1 eV and no search for lower electronic states. Each crystal's potential comes from a bulk run of its own. The plane waves fade out smoothly around 450 eV in r²SCAN, 360 eV in PBEsol and 570 eV in LAK. The conductance per area, G, is averaged over the electrons' energies at 300 K, with the atoms at rest, and is summed over 1,166 inequivalent k-points in r²SCAN, which the program refined. With G₁ and G₂ the perfect crystals' ballistic conductances, the specific resistance is 1/G − (1/G₁ + 1/G₂)/2, a formula that takes the arriving electrons' directions to be randomised. 1 fΩ m² is 10⁻¹⁵ Ω m². Those sizes and methods are of the cell with 2.71 guests per nm². The clean boundary has the same cutoffs, in its own repeat.", "structure_found_by": "The clean boundary is flat, ordered and at 0 K. 873 trials on interatomic potentials, ranked by the learned potential PET-MAD, proposed its forms, at the crystal's own composition. r²SCAN relaxed the best in a periodic bicrystal, whose boundaries are about 14 Å apart, and this is the lowest that ended soundly, or the simplest that ties with it. It was then set between two perfect crystals at r²SCAN's lattice, which were held at the offset of that bicrystal's grains, and r²SCAN relaxed the 19 Å between them again, in a slab with about 7 Å or more of each. At 1.36 guests per nm², a learned potential proposed the guest's sites, r²SCAN relaxed 7 of them, and the lowest sound one was taken. Each denser cell starts from that site in a smaller repeat, with no new search, so it needn't be the lowest form at its coverage, and whether it would form wasn't calculated. Every cell was relaxed as a bicrystal with guests at one of its two boundaries, whose grains could part and slide, and then between perfect crystals as the clean one was. The guests are an ordered array, and not a random one. The dilute guest had no moment over 0.1 μB, so no cell has spin.", "tests": "On 15 ordered grain boundaries in 11 conductors, 25 Å of each crystal in the slab changed the resistance by at most 0.5%. Relaxing a region about 10 Å thicker around each of those boundaries changed its resistance by at most 2%. As a second code, SIESTA with TBtrans repeated 200 of our smaller ordered boundaries in PBEsol, on the same structures and by the same formula. Of those, 95 had a guest, and 183 were drawn at random. It gave no result on 2 more. Our DFT code's whole resistance differed from SIESTA's by a median 1.3%, and by at most 20%. In seven null tests, in which the guest was the host's own atom in a shaken supercell, the resistance came within 1.5% of the clean boundary's, and our margin for a real change is twice that. Without the refined run, what the guests add in the main method moved by a median 0.2% of the clean boundary's resistance, and by at most 3%, in 51 cells of 19 cases. A null test at copper's coherent twin was then 3.6% off, so without that run the margin is 7% at a boundary that reflects under a tenth.", "lab_check": "We found no usable measurement of what a known amount of an impurity adds to a boundary's resistance. On elemental metals' clean boundaries this method missed its lab check, as in earlier studies, since real polycrystals resisted up to several times as much.", "doubts": ["Some of these results are doubtful; see the notes after them."], "the_dilute_site": {"about": "In r²SCAN, PBEsol and RPBE, on r²SCAN's structures, scaled to each method's lattice, at a fixed length and at 0 K. A negative energy favours the boundary over the guest's lowest such site in the bulk. In 20 tests, twice the area moved such an energy by about 0.04 eV on average (3 to 6% of the mean size), and by 0.2 eV at most. The lab check above isn't of these energies.", "sort": "in place of Cu", "distance_from_the_boundary's_plane_A": 0.71, "segregation_energy_eV": {"r²SCAN": -0.38, "PBEsol": -0.38, "RPBE": -0.32}}, "by_coverage": [{"guests_per_nm2": 1.36, "guests'_spacing_along_their_rows_and_between_those_A": [8.4, 8.8], "doubts": ["Some of these results are doubtful; see the notes after them."], "results": {"r²SCAN": {"specific_resistance_fOhm_m2": 0.942, "conductance_per_fOhm_m2": 0.5015, "perfect_crystal's_ballistic_conductance_per_fOhm_m2": 0.951, "percent_of_channels_reflected": 47.3, "program's_estimate_of_the_k_sum's_error_in_the_conductance_percent": 0.8}, "PBEsol": {"specific_resistance_fOhm_m2": 0.893, "conductance_per_fOhm_m2": 0.5244, "perfect_crystal's_ballistic_conductance_per_fOhm_m2": 0.986, "percent_of_channels_reflected": 46.8, "program's_estimate_of_the_k_sum's_error_in_the_conductance_percent": 0.8}, "LAK": {"specific_resistance_fOhm_m2": 0.976, "conductance_per_fOhm_m2": 0.4881, "perfect_crystal's_ballistic_conductance_per_fOhm_m2": 0.932, "percent_of_channels_reflected": 47.6, "program's_estimate_of_the_k_sum's_error_in_the_conductance_percent": 0.8}}, "clean_boundary's_specific_resistance_fOhm_m2": {"r²SCAN": 0.914, "PBEsol": 0.867, "LAK": 0.948}, "added_resistance_fOhm_m2": {"r²SCAN": 0.028, "PBEsol": 0.026, "LAK": 0.028}, "added_as_percent_of_the_clean": {"r²SCAN": 3, "PBEsol": 3, "LAK": 3}, "agreement": "The change is within our margin of 3% in some of the methods.", "in_r²SCAN": {"guest's_neighbours_within_1.25_times_its_shortest_bonds_A": {"Cu": [2.48, 2.53, 2.57], "Al": [2.74, 2.79, 2.79, 2.82, 2.88, 2.95, 3.09]}, "widening_over_the_clean_boundary_A": 0.15, "grains'_slide_from_the_start_A": 0.06, "largest_change_in_a_distance_under_3.5_A_from_the_start_A": 0.09, "guest's_Bader_charge_e": "left out, as the program doubted its basins"}, "notes_on_the_results": {"doubts": ["In r²SCAN and PBEsol and LAK this cell or the clean one lacks the second, refined self-consistent run, so their difference is less sure."]}}, {"guests_per_nm2": 2.71, "guests'_spacing_along_their_rows_and_between_those_A": [4.9, 7.6], "doubts": ["Some of these results are doubtful; see the notes after them."], "results": {"r²SCAN": {"specific_resistance_fOhm_m2": 1.06, "conductance_per_fOhm_m2": 0.4732, "perfect_crystal's_ballistic_conductance_per_fOhm_m2": 0.951, "percent_of_channels_reflected": 50.3, "program's_estimate_of_the_k_sum's_error_in_the_conductance_percent": 0.7}, "PBEsol": {"specific_resistance_fOhm_m2": 0.99, "conductance_per_fOhm_m2": 0.4992, "perfect_crystal's_ballistic_conductance_per_fOhm_m2": 0.987, "percent_of_channels_reflected": 49.4, "program's_estimate_of_the_k_sum's_error_in_the_conductance_percent": 0.8}, "LAK": {"specific_resistance_fOhm_m2": 1.1, "conductance_per_fOhm_m2": 0.4592, "perfect_crystal's_ballistic_conductance_per_fOhm_m2": 0.932, "percent_of_channels_reflected": 50.7, "program's_estimate_of_the_k_sum's_error_in_the_conductance_percent": 0.7}}, "clean_boundary's_specific_resistance_fOhm_m2": {"r²SCAN": 0.914, "PBEsol": 0.867, "LAK": 0.948}, "added_resistance_fOhm_m2": {"r²SCAN": 0.148, "PBEsol": 0.124, "LAK": 0.157}, "added_as_percent_of_the_clean": {"r²SCAN": 16, "PBEsol": 14, "LAK": 17}, "agreement": "All 3 methods with a value have it raise the resistance, by 14% to 17%.", "in_r²SCAN": {"guest's_neighbours_within_1.25_times_its_shortest_bonds_A": {"Cu": [2.54, 2.55, 2.64], "Al": [2.75, 2.76, 2.79, 2.8, 2.88, 3.05, 3.13]}, "widening_over_the_clean_boundary_A": 0.39, "grains'_slide_from_the_start_A": 0.3, "largest_change_in_a_distance_under_3.5_A_from_the_start_A": 0.57, "guest's_Bader_charge_e": -1.02}, "notes_on_the_results": {"doubts": ["In r²SCAN and PBEsol and LAK this cell or the clean one lacks the second, refined self-consistent run, so their difference is less sure."]}}], "the_boundary": {"about": "In r²SCAN, for the clean boundary in the periodic bicrystal. A bond joins unlike atoms within 3.2 Å. An atom is disturbed if its neighbours lie, as a root mean square, over a tenth of the shortest bond from their places in either grain.", "lattice_constants_A": [6.001, 6.001, 4.8], "energy_J_m2": 0.283, "excess_volume_A3_per_A2": 0.0, "repeat's_area_A2": 36.9, "the_boundary's_plane_is": "no mirror or glide plane", "disturbed_atoms_per_nm2": 35.2, "net_bonds_missing_per_nm2": 2.7, "shortest_distances_A": {"bicrystal": {"Al–Al": 2.63, "Al–Cu": 2.45, "Cu–Cu": 2.38}, "bulk": {"Al–Al": 2.7, "Al–Cu": 2.56, "Cu–Cu": 2.4}}}, "structure_at_2.71_guests_per_nm2": {"guest's_place_among_the_atoms_between_counted_from_0": 24, "repeat_in_the_plane_A": [[7.6847, 0.0, 0.0], [0.8445, 4.8015, 0.0]], "lower_crystal": {"fills_the_heights_below_A": 4.828, "vectors_A": [[0.8445, 4.8015, 0.0], [-7.6847, 0.0, 0.0], [-3.8423, -1.8753, 2.3425]], "atoms_A": [["Cu", 8.466, 4.677, 6.585], ["Cu", 6.967, 6.141, 7.756], ["Al", 12.305, 5.278, 8.29], ["Al", 6.97, 3.665, 8.394], ["Al", 9.962, 3.134, 7.969], ["Al", 9.314, 5.809, 8.715]]}, "atoms_between_A": [["Cu", 2.286, 3.225, 5.404], ["Al", 5.282, 0.223, 5.626], ["Al", 7.629, 2.363, 5.945], ["Al", 2.281, 0.75, 6.049], ["Al", 4.628, 2.901, 6.37], ["Cu", 8.472, 4.693, 6.584], ["Cu", 6.117, 1.364, 7.752], ["Al", 2.283, 3.166, 7.968], ["Al", 3.771, 0.512, 8.286], ["Al", 6.964, 3.69, 8.365], ["Al", 0.787, 1.032, 8.7], ["Cu", 4.619, 2.849, 8.936], ["Cu", 3.122, 4.311, 10.127], ["Al", 6.095, 1.322, 10.284], ["Al", 0.793, 3.444, 10.557], ["Al", 3.127, 1.828, 10.715], ["Al", 5.417, 4.037, 11.079], ["Cu", 0.769, 0.986, 11.26], ["Cu", 6.915, 2.527, 12.34], ["Al", 3.156, 4.379, 12.751], ["Al", 6.711, 0.065, 12.75], ["Al", 4.533, 1.741, 13.042], ["Al", 1.732, 2.193, 13.201], ["Cu", 5.413, 4.085, 13.817], ["Sn", 7.085, 2.332, 14.878], ["Al", 3.116, 0.656, 15.315], ["Al", 1.868, 3.295, 15.739], ["Al", 6.112, 0.035, 16.028], ["Al", 4.628, 2.757, 16.153], ["Cu", 0.829, 0.933, 16.452], ["Cu", 3.214, 4.293, 17.562], ["Al", 7.069, 2.471, 17.929], ["Al", 4.661, 0.329, 18.179], ["Al", 2.317, 1.964, 18.233], ["Al", 0.853, 4.606, 18.557], ["Cu", 4.686, 2.784, 18.725], ["Cu", 6.169, 1.312, 19.969], ["Al", 3.191, 4.311, 20.148], ["Al", 0.856, 2.159, 20.481], ["Al", 6.183, 3.783, 20.57], ["Al", 3.833, 1.635, 20.895], ["Cu", 0.847, 4.639, 21.12], ["Cu", 2.343, 3.162, 22.28], ["Al", 6.183, 1.372, 22.507], ["Al", 4.688, 4.021, 22.81], ["Al", 1.501, 0.834, 22.926], ["Al", 7.682, 3.5, 23.244], ["Cu", 3.836, 1.698, 23.463]], "upper_crystal": {"fills_the_heights_above_A": 24.039, "vectors_A": [[-0.8445, -4.8015, 0.0], [7.6847, 0.0, 0.0], [3.8423, 1.8753, 2.3425]], "atoms_A": [["Cu", -0.012, -0.183, 21.111], ["Cu", 1.487, -1.646, 22.282], ["Al", -3.851, -0.783, 22.815], ["Al", 1.484, 0.83, 22.92], ["Al", -1.508, 1.361, 22.495], ["Al", -0.859, -1.314, 23.241]]}}, "notes_on_the_results": {"doubts": ["Its disturbed atoms lie in separate layers, or spread over more than 9 Å, so it may include a fault beside the named boundary, and its values are those of the whole.", "The dilute search set a lower form aside, since the host changed in it or the guest left."]}, "run_times": ["r²SCAN relaxation between two leads, in our DFT code (84 atoms): 11 s on one H200.", "r²SCAN relaxation of a bicrystal and its third vector, in our DFT code, 2 runs (144 atoms): 96 to 108 s each on 32 vCPUs (AMD EPYC, AMD EPYC 9755).", "r²SCAN relaxation between two leads, in our DFT code, 2 runs (84 to 168 atoms): 55 to 174 s each on 32 vCPUs (AMD EPYC).", "r²SCAN transmission in our DFT code, 3 runs (120 to 240 atoms): 1,135 to 3,755 s each on 32 vCPUs (AMD EPYC, Intel Xeon).", "PBEsol transmission in our DFT code, 3 runs (120 to 240 atoms): 1,338 to 2,979 s each on 32 vCPUs (AMD EPYC, Intel Xeon).", "LAK transmission in our DFT code, 3 runs (120 to 240 atoms): 1,526 to 18,770 s each on 32 vCPUs (AMD EPYC, Intel Xeon).", "r²SCAN relaxation of a bicrystal and its third vector, in our DFT code, 2 runs (72 atoms): 87 to 146 s each on 16 vCPUs (Intel Xeon)."]}